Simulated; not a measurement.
{"formula": "Sr2CaWO6", "space_group": "Fm-3m", "property": "Bader charges", "method": {"name": "r²SCAN, with Bader's analysis of the density", "program": "our DFT code", "known_error": "In our tests on over 100 crystals, our DFT code's and VASP's mean charges of an element differed by 0.01 e in the median, and by about 0.3 e at most, in perchlorates, where our DFT code's match a calculation with all the electrons."}, "notes": ["A Bader charge is not an oxidation state: in a salt it's usually smaller, and in an alloy it also counts how the atoms share the space.", "Our own script averages the atoms' charges, and gives any maximum of the density on a bond between two like atoms of a non-metal or metalloid to those atoms.", "The values leave out spin–orbit coupling.", "The remaining notes are on the crystal's structure and ground state.", "In a wide-gap oxide of Ti, V, Nb, Ta, Mo or W, the gap in r²SCAN is typically 0 to 15% below the measured edge of absorption, by our tests."], "structure": {"cell": {"a": 8.262}, "sites": [["Sr", "8c", 0.25, 0.25, 0.25], ["Ca", "4a", 0, 0, 0], ["W", "4b", 0.5, 0.5, 0.5], ["O", "24e", 0.2687, 0, 0]], "relaxed_in": "r²SCAN", "starting_structure": "a calculated one from the Materials Project"}, "values": {"mean_charges_e": {"Sr": 1.67, "Ca": 1.55, "W": 3.17, "O": -1.34}, "mean_basin_volumes_Å3": {"Sr": 17.8, "Ca": 10.3, "W": 8.3, "O": 14.5}}, "ground_state": {"method": "r²SCAN", "program": "our DFT code", "energy_above_hull_meV_per_atom": 68, "magnetic_order": "none"}, "notes_on_the_results": {"notes": ["The remaining notes are on the crystal's structure and ground state.", "The crystal lies 68 meV per atom above another structure of this formula, a measured one (COD 2104688) in space group P2_1/c."]}, "run_times": {"this_property": ["Our DFT code, r²SCAN single point with Bader charges (10 atoms, 7×7×7 k-mesh): 9 s on 4 vCPUs (AMD EPYC)."]}}